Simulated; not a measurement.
{"formula": "HoFeO3", "space_group": "Pnma", "property": "the electronic and static permittivities, Born charges and optical vibrations at Γ", "method": {"name": "the dielectric response, starting from the crystal as relaxed in BLYP", "program": "our DFT code", "in_general": "Perturbation theory gives the electronic permittivity and, except in most magnets, the Born charges. Where it can't take the ground state's functional, another stands in. Harmonic vibrations give the ions' part. Against measurements, r²SCAN's electronic permittivity was typically 5% off (HSE06's 2%), at worst 31% high or 66% low, and the top frequency 3%. Across 120 crystals, r²SCAN's static permittivity was typically 4% off below 20, and 21% above. Our DFT code gives the electrons' response and force constants. A repeat uses VASP. Our own scripts take slopes where runs give only forces or Berry phases, impose symmetry and sum rules, find the modes, and apply Gonze and Lee's formulas.", "caveats": ["The ground state's runs didn't search the filling of the open d or f shell, so a state of lower energy, perhaps with a gap, may have been missed.", "Our PAW files hold the 4f electrons of Ho in the core, as those of a trivalent ion, so its 4f moments and levels are left out unless a method treats that shell by name."]}, "values": {"electronic_permittivity": null, "static_permittivity": null, "refractive_index": null, "birefringence": null, "lowest_optical_vibration_at_Γ_in_cm⁻¹": null, "highest_vibration_at_Γ_without_the_longitudinal_shift_in_cm⁻¹": null, "highest_vibration_at_Γ_with_the_longitudinal_shift_in_cm⁻¹": null}, "structure": {"cell": {"a": 5.856, "b": 7.529, "c": 5.291}, "sites": [["Ho", "4c", 0.086, 0.25, 0.4804], ["Fe", "4a", 0, 0, 0], ["O", "4c", 0.4619, 0.25, 0.6158], ["O", "8d", 0.1732, 0.5574, 0.7006]], "relaxed_in": "BLYP", "starting_structure": "a measured one from the Crystallography Open Database"}, "notes_on_the_results": {"notes": ["Permittivity: no result. This cell's response would need more memory than we allow.", "This tool's values wouldn't have counted in any case. In BLYP the gap is only 0.06 eV, under our limit of 0.1 eV, below which the response to a field may not be converged."]}, "run_times": {"this_calculation": ["Our DFT code, BLYP DFPT Γ-point phonons, permittivity and Born charges with their ground state (40 atoms, 80 k-points, 1,008-point k-mesh for the field's response in a reduced basis, spin-polarised): 6.7 h on 32 vCPUs (Intel Xeon).", "Our DFT code, BLYP DFPT permittivity and Born charges with their ground state, out of memory (40 atoms, 336 k-points, spin-polarised): 3.5 h on 32 vCPUs (AMD EPYC).", "Together these used 327 vCPU-hours."]}}